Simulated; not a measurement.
{"formula": "In2SnSiP4", "space_group": "Fmm2", "property": "electric field gradients and quadrupole couplings", "method": {"name": "r²SCAN", "program": "dft", "known_error": "In our tests on 74 crystals, 83 quadrupole couplings of various elements lay typically 10% from the measured ones, and within 25% four times in five, though small ones can be far off."}, "notes": ["The gradients are for atoms at rest. Vzz is the tensor's principal value of largest size. A coupling is the size of eQVzz/h, for the isotope's tabulated quadrupole moment Q (Stone, IAEA, INDC(NDS)-0833, 2021). A site's number counts its element's sites in the structure's order.", "Spin–orbit coupling is left out, which can move the gradients at and beside In and Sn. In our tests it moved some heavy elements' by next to nothing, and Bi's in Bi₂Se₃ by over half.", "The remaining notes are on the crystal's structure and ground state.", "r²SCAN puts grey tin, the reference for Sn, about 0.1 eV per atom too far below white tin, the metal (against the real difference in Mehl et al., arXiv:2010.07168). So a metal's formation energy can be about 0.1 eV too high for each Sn atom, as our fit to measured intermetallics also finds, with a wide scatter. That changes its energy above the hull only where elemental Sn is a competing phase."], "caution": "Some of these results are doubtful; see the notes after them.", "structure": {"cell": {"a": 7.912, "b": 9.276, "c": 10.29}, "sites": [["In", "8b", 0.25, 0.25, 0], ["Sn", "4a", 0, 0, 0.2132], ["Si", "4a", 0, 0, 0.7509], ["P", "8c", 0, 0.2145, 0.6532], ["P", "8d", 0.235, 0, 0.8783]], "relaxed_in": "r²SCAN", "starting_structure": "a calculated one from the Alexandria database"}, "values": {"sites": {"In": {"Vzz_1e21_V_per_m2": -5.77, "asymmetry": 0.23, "Vzz_axis": "at 42° to its shortest bond (to P)", "isotope": "115In", "quadrupole_coupling_size_MHz": 108, "highest_NQR_line_MHz": 17.9}, "Sn": {"Vzz_1e21_V_per_m2": -5.94, "asymmetry": 0.11}, "Si": {"Vzz_1e21_V_per_m2": 0.81, "asymmetry": 0.97}, "P1": {"Vzz_1e21_V_per_m2": 3.49, "asymmetry": 0.24}, "P2": {"Vzz_1e21_V_per_m2": -1.59, "asymmetry": 0.09}}}, "ground_state": {"method": "r²SCAN", "program": "dft", "energy_above_hull_meV_per_atom": 93, "magnetic_order": "none"}, "notes_on_the_results": {"notes": ["By Löwdin's projections, In's p orbital along the axis of Vzz holds 0.57 electrons, and the two across it 0.55 each on average. These counts move charge from anions to cations, so they compare only between sites with like neighbours, and to about 0.03 electron. In our tests an imbalance of under 0.2 electron followed the gradient poorly.", "At Sn, Si, P1 and P2, a coarser mesh of k-points may change the gradient by up to a quarter, or by 0.04 × 10²¹ V/m² where it is small.", "Where the asymmetry is near 1, Vzz's sign and axis say little."]}, "run_times": {"this_property": ["r²SCAN single point with electric field gradients, 2 runs (8 atoms): 13 s (1,024 k-points) and 21 s (2,304 k-points) on 16 vCPUs (AMD EPYC).", "r²SCAN single point (8 atoms, 8×8×8 k-mesh): 35 s on 4 vCPUs (AMD EPYC).", "Together these used 11 vCPU-minutes."]}}